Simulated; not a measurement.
{"property": "adsorption energy", "adsorbate": "GaMe3", "adsorbate_name": "trimethylgallium", "adsorbate_formula": "C3H9Ga", "surface": "bare TaC(100)", "series": ["Adsorption of the compounds MMe3 on bare TaC(100), changing the central atom M", "Adsorption of GaMe3 on the bare (100) faces of cubic nitrides and carbides, changing the compound"], "definition": "The energy of the slab with one adsorbate, less those of the relaxed clean slab and the free adsorbate, so that a negative one means binding. It has no zero-point, thermal or spin–orbit term.", "method": "Plane-wave PAW DFT, with a dipole correction and Gaussian smearing of 0.2 eV, extrapolated to none. r²SCAN+rVV10 relaxed the slabs at a cutoff of 570 eV with a shifted 3×3 mesh, and their energies are single points with a shifted 4×4 mesh. rev-vdW-DF2 and vdW-DF2 each relaxed the lowest structure and its references again, with no search of its own (so a looser form may be lower in it) and with the slab scaled to its own lattice, at 510 eV (570 for vdW-DF2). The free adsorbate is in a box, at Γ with 0.01 eV of smearing, relaxed from a conformer that the learned potential OrbMol chose. The DFT code's cutoffs are the middle of a smooth edge, and its single points have its search for lower electronic states. The slab's runs have no spin.", "slab": "The slab was cut from the bulk crystal, with 4 atomic layers. The lowest 2 are held at the bulk's places. Its cell has 52 Ta and 52 C, and one adsorbate on one side, which is 0.78 per nm².", "search": "The learned potential PET-MAD with D3 and another learned potential proposed poses from 240 starts and 48 further moves. DFT took a few steps in 9 trials, and went on to relax 3. The search was for the whole molecule, and didn't look for its reactions, whose products may lie much lower. Starts were put in contact, so a barrier may lie between the gas and a structure here.", "known_errors": "Against 5 measured energies of small molecules on RuO₂, IrO₂ and TiN, r²SCAN+rVV10 failed our check. It missed them by 0.47 eV on average (41% of their mean), mostly binding too strongly. The other methods' errors in the energies were 31% in rev-vdW-DF2, 17% in vdW-DF2 and 36% in RPBE. None of those adsorbates had Ga. Against the RPA on its own structures, on Cu, Ru, Mo and TiN, r²SCAN+rVV10 bound molecules more strongly by 0.42 eV on average (44%, in 38 cases), and atoms and radicals by 0.45 eV (12%, in 17). rev-vdW-DF2 did so by 21% and 13%. In 70 random cases, two searches that were at least as thorough as this one differed by over 0.05 eV in five (by up to 1.2 eV, or about 50%), and in a sixth only one of them found a minimum with the molecule whole. So a lower structure is missed in a few per cent or more. In 25 cases, 1.3 to 2 times the area moved the energy by 0.02 eV on average (1%), and 0.19 at most. On ten metallic faces two more held layers moved CO's and O's energies by 0.06 eV on average (2%), and by 0.13 at most.", "adsorption_energy_eV": {"r²SCAN+rVV10": -1.66, "rev-vdW-DF2": -1.34, "vdW-DF2": -0.61}, "agreement": "The 3 functionals agree on the sign. They span 1.05 eV, or 63% of r²SCAN+rVV10's value.", "log10_of_the_desorption_rate_per_s": {"about": "Only an estimate, which takes the binding energy for the barrier. Its prefactor of 1e16 per second is assumed, and could be off by two or three powers of ten. Each 0.1 eV of error in the energy is about another, and r²SCAN+rVV10 mostly binds too strongly, so the true rate is probably higher, and may lie outside the range. A reaction may come first.", "150 °C": {"r²SCAN+rVV10": -4, "range_over_the_functionals": [-4, 9]}, "300 °C": {"r²SCAN+rVV10": 1, "range_over_the_functionals": [1, 11]}}, "in_r²SCAN+rVV10": {"geometry": {"about": "A bond here is a distance within 0.4 Å of the sum of two covalent radii, or 0.3 Å with H.", "binding": "Its Ga is bonded to 1 C of the surface; 2 of its C are each bonded to 1 Ta of the surface.", "bonds_to_the_surface": {"adsorbate Ga (which had bonds to 3 C) to surface C (which had bonds to 5 Ta)": {"ang": [2.12], "bond_index_ICOBI": [0.54]}, "adsorbate C (which had bonds to 1 Ga and 3 H) to surface Ta (which had 5 C among its neighbours)": {"ang": [2.66, 2.66], "bond_index_ICOBI": [0.18, 0.18]}}, "height_of_its_lowest_Ga_over_the_outermost_C_and_Ta_ang": 2.17, "its_most_changed_bonds_free_and_adsorbed_ang": {"Ga–C": [[1.96, 2.043], [1.96, 2.043], [1.96, 1.979]]}, "angles_free_and_adsorbed_deg": {"at its bonded Ga": [[119.9, 120.0, 120.1], [109.4, 109.4, 109.4]]}, "largest_move_in_the_slab_but_for_H_ang": {"Ta": 0.09}, "shortest_distance_to_its_periodic_images_ang": 6.23}, "parts_of_the_energy_eV": {"straining_the_slab": 0.22, "straining_the_adsorbate": 0.93, "between_its_periodic_images_without_the_slab": 0.0, "joining_the_two_in_those_shapes": -2.81}, "rVV10's_term_within_the_whole_eV": -0.56, "bader_charges_e": {"net_on_the_adsorbate's_atoms": -0.15, "at_its_closest_bonds_before_and_after": {"adsorbate Ga (which had bonds to 3 C)": [1.31, 1.29], "surface C (which had bonds to 5 Ta)": [-1.88, -1.97], "adsorbate C (which had bonds to 1 Ga and 3 H)": [-0.41, -0.51], "surface Ta (which had 5 C among its neighbours)": [1.98, 2.02]}}, "dipole_of_the_free_adsorbate_debye": 0.0, "work_function_clean_and_covered_eV": [3.62, 3.51], "d_band_centre_of_the_clean_site_from_the_fermi_level_eV": {"Ta": 0.38}, "structure": {"about": "In Å, from the slab's nearest atom, with z along the outward normal.", "cell_ang": [[11.354, 0.0, 0.0], [0.0, 11.354, 0.0], [0.0, 0.0, 28.0]], "adsorbate": ["Ga -0.35 0.23 2.08", "C -2.17 -0.56 2.55", "H -3.13 -0.64 2.02", "H -2.42 0.12 3.37", "H -1.97 -1.55 2.95", "C 1.06 -0.71 3.10", "H 0.87 -0.58 4.17", "H 2.06 -0.32 2.89", "H 1.08 -1.78 2.89", "C -0.32 2.22 2.55", "H -0.61 3.13 2.02", "H -1.05 2.18 3.37", "H 0.67 2.41 2.96"], "nearest_atoms_of_the_slab": ["C 0.00 0.00 0.00", "Ta -2.24 -0.44 -0.11", "Ta -0.45 2.24 -0.11", "C -4.40 -0.87 -0.02", "C -0.89 4.39 -0.02", "C 1.74 2.63 -0.01", "C -1.76 -2.62 -0.01", "C -2.65 1.77 0.00", "Ta 2.21 0.44 -0.19", "Ta 0.43 -2.22 -0.19", "C 2.61 -1.74 -0.02", "Ta 1.31 4.84 -0.19", "Ta -3.96 -3.07 -0.19", "Ta -3.09 3.95 -0.18", "Ta -4.84 1.34 -0.18", "C 0.86 -4.36 0.01", "C 4.35 0.88 0.01"]}}, "as_the_other_functionals_relaxed_it": {"rev-vdW-DF2": {"lattice_longer_by_percent": 0.2, "bond_from_its_Ga_to_C_ang": 2.15}, "vdW-DF2": {"lattice_longer_by_percent": 2.3, "binding": "Its Ga is bonded to 1 C of the surface.", "bond_from_its_Ga_to_C_ang": 2.36}}, "orbital_levels_from_the_vacuum_eV": {"about": "An empty level within 1.2 eV of the vacuum is left out.", "r²SCAN+rVV10": {"free_adsorbate": {"highest_filled": -6.41}}}, "runs_below": "They are those on the slab with its adsorbate, and any that ran out of memory. The references' had like inputs, and are left out with their warnings. The first steps were stopped after six on purpose, which the DFT code can call a failure.", "run_times": ["run in the DFT code that needed more memory, 11 runs: 198 to 744 s each on 8 vCPUs (AMD EPYC, Intel Xeon).", "relaxations with a learned potential, and not DFT (117 atoms): 31 s on one shared H100.", "search for poses with the learned potential PET-MAD-S 1.6.0 and D3 (117 atoms): 1,521 s on 16 vCPUs (AMD EPYC).", "r²SCAN+rVV10 first steps from several poses in the DFT code, 3 runs (117 atoms): 598 to 5,813 s each on 16 vCPUs (Intel Xeon).", "r²SCAN+rVV10 relaxation, 2 runs (117 atoms): 498 to 949 s each on 16 vCPUs (AMD EPYC).", "run in the DFT code that needed more memory, 2 runs: 1,062 to 1,118 s each on 16 vCPUs (AMD EPYC).", "r²SCAN+rVV10 single point (117 atoms): 928 s on 32 vCPUs (AMD EPYC).", "rev-vdW-DF2 relaxation (117 atoms): 1,248 s on 16 vCPUs (Intel Xeon).", "rev-vdW-DF2 single point (117 atoms): 319 s on 16 vCPUs (Intel Xeon).", "vdW-DF2 relaxation (117 atoms): 1,263 s on 16 vCPUs (AMD EPYC).", "vdW-DF2 single point (117 atoms): 390 s on 16 vCPUs (AMD EPYC)."]}